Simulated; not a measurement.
{"series": "Ions by the loss of X from CFX3, in the gas", "what_changes": "the ligand X", "about": "These values are gathered from the members' own records, and the series may have further members that aren't given here. A pair of members is compared in the methods that have both. The methods disagree on it if two put it in opposite orders, each by more than any stated margin, and it's otherwise too close to tell if one is within that margin. Signs are counted likewise. A percentage is null where the mean size is within the margin. Agreement between methods doesn't show that they're right.", "quantities": [{"quantity": "the threshold at 0 K of dissociative attachment, with the electron on what is lost, in eV", "methods_and_checks": ["A threshold is the least energy that an electron has to bring for the parts at rest, with no barrier or resonance calculated, and a negative one means that the step gives out energy. Single points in PySCF, in a triple-zeta basis with diffuse functions (quadruple zeta for CCSD(T)), on ωB97X-D3(BJ) structures, with a shared spin–orbit shift and, unless the value is vertical, zero-point energy. A member may never have been made. Each ion has the lowest form that any start reached. Other isomers weren't searched for, and may lie lower. Thresholds of attachment aren't checked against measurements."], "members": [{"member": "e⁻ + CH3F → CH2F + H⁻ (X = H)", "ωB97M-V": 3.51, "PBE0-D3(BJ)": 3.54, "r²SCAN-D4": 3.38, "B2GP-PLYP-D3(BJ)": 3.69, "CCSD(T)": 3.57}, {"member": "e⁻ + CFCl3 → CFCl2 + Cl⁻ (X = Cl)", "ωB97M-V": -0.35, "PBE0-D3(BJ)": -0.43, "r²SCAN-D4": -0.54, "B2GP-PLYP-D3(BJ)": -0.43, "CCSD(T)": -0.33}, {"member": "e⁻ + CFBr3 → CFBr2 + Br⁻ (X = Br)", "ωB97M-V": -0.75, "PBE0-D3(BJ)": -0.84, "r²SCAN-D4": -0.95, "B2GP-PLYP-D3(BJ)": -0.78, "CCSD(T)": -0.76}, {"member": "e⁻ + CFI3 → CFI2 + I⁻ (X = I)", "ωB97M-V": -1.15, "PBE0-D3(BJ)": -1.23, "r²SCAN-D4": -1.39, "B2GP-PLYP-D3(BJ)": -1.08, "CCSD(T)": -1.15}], "agreement": {"margin": 0.05, "all methods": {"on_each_member's_sign": {"agree": 4, "disagree": 0}, "on_each_pair's_order": {"agree": 6, "disagree": 0}}, "PBE0-D3(BJ) against ωB97M-V": {"on_each_member's_sign": {"agree": 4, "disagree": 0}, "on_each_pair's_order": {"agree": 6, "disagree": 0}, "mean_difference": -0.055, "mean_absolute_difference_as_percent_of_the_mean_size": 4.9, "mean_absolute_difference_in_changes_between_members_as_percent_of_their_mean_size": 2.5}, "r²SCAN-D4 against ωB97M-V": {"on_each_member's_sign": {"agree": 4, "disagree": 0}, "on_each_pair's_order": {"agree": 6, "disagree": 0}, "mean_difference": -0.19, "mean_absolute_difference_as_percent_of_the_mean_size": 13.2, "mean_absolute_difference_in_changes_between_members_as_percent_of_their_mean_size": 2.4}, "B2GP-PLYP-D3(BJ) against ωB97M-V": {"on_each_member's_sign": {"agree": 4, "disagree": 0}, "on_each_pair's_order": {"agree": 6, "disagree": 0}, "mean_difference": 0.035, "mean_absolute_difference_as_percent_of_the_mean_size": 6.3, "mean_absolute_difference_in_changes_between_members_as_percent_of_their_mean_size": 6.1}, "CCSD(T) against ωB97M-V": {"on_each_member's_sign": {"agree": 4, "disagree": 0}, "on_each_pair's_order": {"agree": 6, "disagree": 0}, "mean_difference": 0.0175, "mean_absolute_difference_as_percent_of_the_mean_size": 1.6, "mean_absolute_difference_in_changes_between_members_as_percent_of_their_mean_size": 1.6}}}, {"quantity": "the threshold at 0 K of dissociative ionisation, in eV", "methods_and_checks": ["A threshold is the least energy that an electron has to bring for the parts at rest, with no barrier or resonance calculated, and a negative one means that the step gives out energy. Single points in PySCF, in a triple-zeta basis with diffuse functions (quadruple zeta for CCSD(T)), on ωB97X-D3(BJ) structures, with a shared spin–orbit shift and, unless the value is vertical, zero-point energy. A member may never have been made. Each ion has the lowest form that any start reached. Other isomers weren't searched for, and may lie lower. The check that follows covers only the members that are marked as within it. On 16 measured thresholds of dissociative ionisation (of halomethanes, three hydrides and three carbonyls), ωB97M-V is off by a mean of 0.25 eV (2.1%), which passes the limit of 3% that was set beforehand, as do its trends."], "members": [{"member": "e⁻ + CH3F → CH2F⁺ + H + 2 e⁻ (X = H)", "note": "It's within the check.", "ωB97M-V": 13.22, "PBE0-D3(BJ)": 13.28, "r²SCAN-D4": 13.31, "B2GP-PLYP-D3(BJ)": 13.21, "CCSD(T)": 13.28}, {"member": "e⁻ + CFCl3 → CFCl2⁺ + Cl + 2 e⁻ (X = Cl)", "note": "It's within the check.", "ωB97M-V": 11.33, "PBE0-D3(BJ)": 11.32, "r²SCAN-D4": 11.25, "B2GP-PLYP-D3(BJ)": 11.26, "CCSD(T)": 11.39}, {"member": "e⁻ + CFBr3 → CFBr2⁺ + Br + 2 e⁻ (X = Br)", "note": "It's within the check.", "ωB97M-V": 10.41, "PBE0-D3(BJ)": 10.46, "r²SCAN-D4": 10.4, "B2GP-PLYP-D3(BJ)": 10.42, "CCSD(T)": 10.51}, {"member": "e⁻ + CFI3 → CFI2⁺ + I + 2 e⁻ (X = I)", "note": "It's within the check.", "ωB97M-V": 9.43, "PBE0-D3(BJ)": 9.44, "r²SCAN-D4": 9.31, "B2GP-PLYP-D3(BJ)": 9.43, "CCSD(T)": 9.43}], "agreement": {"margin": 0.05, "all methods": {"on_each_member's_sign": {"agree": 4, "disagree": 0}, "on_each_pair's_order": {"agree": 6, "disagree": 0}}, "PBE0-D3(BJ) against ωB97M-V": {"on_each_member's_sign": {"agree": 4, "disagree": 0}, "on_each_pair's_order": {"agree": 6, "disagree": 0}, "mean_difference": 0.0275, "mean_absolute_difference_as_percent_of_the_mean_size": 0.3, "mean_absolute_difference_in_changes_between_members_as_percent_of_their_mean_size": 2.0}, "r²SCAN-D4 against ωB97M-V": {"on_each_member's_sign": {"agree": 4, "disagree": 0}, "on_each_pair's_order": {"agree": 6, "disagree": 0}, "mean_difference": -0.03, "mean_absolute_difference_as_percent_of_the_mean_size": 0.7, "mean_absolute_difference_in_changes_between_members_as_percent_of_their_mean_size": 5.7}, "B2GP-PLYP-D3(BJ) against ωB97M-V": {"on_each_member's_sign": {"agree": 4, "disagree": 0}, "on_each_pair's_order": {"agree": 6, "disagree": 0}, "mean_difference": -0.0175, "mean_absolute_difference_as_percent_of_the_mean_size": 0.2, "mean_absolute_difference_in_changes_between_members_as_percent_of_their_mean_size": 2.0}, "CCSD(T) against ωB97M-V": {"on_each_member's_sign": {"agree": 4, "disagree": 0}, "on_each_pair's_order": {"agree": 6, "disagree": 0}, "mean_difference": 0.055, "mean_absolute_difference_as_percent_of_the_mean_size": 0.5, "mean_absolute_difference_in_changes_between_members_as_percent_of_their_mean_size": 2.4}}}, {"quantity": "the threshold at 0 K of dissociative attachment, with the electron on what remains, in eV", "methods_and_checks": ["A threshold is the least energy that an electron has to bring for the parts at rest, with no barrier or resonance calculated, and a negative one means that the step gives out energy. Single points in PySCF, in a triple-zeta basis with diffuse functions (quadruple zeta for CCSD(T)), on ωB97X-D3(BJ) structures, with a shared spin–orbit shift and, unless the value is vertical, zero-point energy. A member may never have been made. Each ion has the lowest form that any start reached. Other isomers weren't searched for, and may lie lower. Thresholds of attachment aren't checked against measurements."], "members": [{"member": "e⁻ + CH3F → CH2F⁻ + H (X = H)", "ωB97M-V": 4.05, "PBE0-D3(BJ)": 4.11, "r²SCAN-D4": 4.07, "B2GP-PLYP-D3(BJ)": 4.1, "CCSD(T)": 4.1}, {"member": "e⁻ + CFCl3 → CFCl2⁻ + Cl (X = Cl)", "ωB97M-V": 1.17, "PBE0-D3(BJ)": 1.25, "r²SCAN-D4": 1.1, "B2GP-PLYP-D3(BJ)": 1.12, "CCSD(T)": 1.1}, {"member": "e⁻ + CFBr3 → CFBr2⁻ + Br (X = Br)", "ωB97M-V": 0.14, "PBE0-D3(BJ)": 0.25, "r²SCAN-D4": 0.09, "B2GP-PLYP-D3(BJ)": 0.19, "CCSD(T)": 0.12}, {"member": "e⁻ + CFI3 → CFI2⁻ + I (X = I)", "ωB97M-V": -0.7, "PBE0-D3(BJ)": -0.62, "r²SCAN-D4": -0.85, "B2GP-PLYP-D3(BJ)": -0.58, "CCSD(T)": -0.72}], "agreement": {"margin": 0.05, "all methods": {"on_each_member's_sign": {"agree": 4, "disagree": 0}, "on_each_pair's_order": {"agree": 6, "disagree": 0}}, "PBE0-D3(BJ) against ωB97M-V": {"on_each_member's_sign": {"agree": 4, "disagree": 0}, "on_each_pair's_order": {"agree": 6, "disagree": 0}, "mean_difference": 0.0825, "mean_absolute_difference_as_percent_of_the_mean_size": 5.4, "mean_absolute_difference_in_changes_between_members_as_percent_of_their_mean_size": 1.0}, "r²SCAN-D4 against ωB97M-V": {"on_each_member's_sign": {"agree": 4, "disagree": 0}, "on_each_pair's_order": {"agree": 6, "disagree": 0}, "mean_difference": -0.0625, "mean_absolute_difference_as_percent_of_the_mean_size": 4.8, "mean_absolute_difference_in_changes_between_members_as_percent_of_their_mean_size": 3.5}, "B2GP-PLYP-D3(BJ) against ωB97M-V": {"on_each_member's_sign": {"agree": 4, "disagree": 0}, "on_each_pair's_order": {"agree": 6, "disagree": 0}, "mean_difference": 0.0425, "mean_absolute_difference_as_percent_of_the_mean_size": 4.5, "mean_absolute_difference_in_changes_between_members_as_percent_of_their_mean_size": 3.3}, "CCSD(T) against ωB97M-V": {"on_each_member's_sign": {"agree": 4, "disagree": 0}, "on_each_pair's_order": {"agree": 6, "disagree": 0}, "mean_difference": -0.015, "mean_absolute_difference_as_percent_of_the_mean_size": 2.6, "mean_absolute_difference_in_changes_between_members_as_percent_of_their_mean_size": 2.4}}}]}